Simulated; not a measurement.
{"formula": "Zn3TeSe2", "space_group": "Cc", "property": "self-trapping of a carrier as a small polaron", "of": {"carrier": "hole"}, "method": {"name": "r²SCAN+rVV10 supercell at one k-point, searched from several distortions in PBEsol, with the carrier's self-interaction avoided by taking its energy from an orbital of the distorted, neutral cell and its forces from a run with a twentieth of it", "program": "VASP 6.6.1, with our DFT code for the permittivities", "known_error": "In 34 cases in oxides and halides, of which only three were free holes, it agreed with measurement on whether a carrier traps itself."}, "notes": ["Only a few of the crystal's bonds and sites were distorted, so a trap elsewhere isn't ruled out.", "The values leave out spin–orbit coupling.", "The remaining notes are on the crystal's structure and ground state.", "The gap in r²SCAN+rVV10 is typically 20 to 30% too narrow, by our tests.", "With spin–orbit coupling a gap in r²SCAN+rVV10 is usually too narrow, so it needn't be nearer the real one than the gap without."], "structure": {"cell": {"a": 7.088, "b": 12.278, "c": 7.086, "beta": 109.43}, "sites": [["Zn", "4a", 0, 0.0824, 0], ["Zn", "4a", 0.0215, 0.2409, 0.5016], ["Zn", "4a", 0.0264, 0.4066, 0.0202], ["Te", "4a", 0.3911, 0.0853, 0.1315], ["Se", "4a", 0.39, 0.2541, 0.6326], ["Se", "4a", 0.3912, 0.4172, 0.1319]], "relaxed_in": "r²SCAN+rVV10", "starting_structure": "a calculated one from the Alexandria database"}, "values": {"trapping_energy_eV": 0.0}, "ground_state": {"method": "r²SCAN+rVV10", "program": "our DFT code", "energy_above_hull_meV_per_atom": 14, "magnetic_order": "none"}, "notes_on_the_results": {"notes": ["The supercell has 48 atoms, and its images lie 10.8 Å apart. In that cell, at one mean-value k-point, away from Γ, VASP relaxed six starting distortions with PBEsol, in which none bound the hole, and then the likeliest of them with r²SCAN+rVV10. In r²SCAN+rVV10, at that k-point, the undistorted cell's highest filled orbital is 42% on Se, 36% on Te and 22% on Zn, counting only what lies within spheres about the atoms.", "No self-trapped hole was found. From the likeliest starting structure it spread too far to count as localised in both functionals, even when the forces that it exerts on the atoms were artificially increased. So the trapping energy is given as 0. A large polaron, wider than the cell, isn't ruled out.", "A starting distortion around a single atom was calculated for Se, Te and Zn. A lower state may have been missed, since the starting structures covered one of the three sites of Zn. The valence-band top is mixed with Zn's 3d levels, which r²SCAN+rVV10 puts too high. That favours a free hole, so a hole that would trap itself may have been missed."]}, "run_times": {"this_property": ["Our DFT code, r²SCAN single point (12 atoms, 36 k-points): 19 s on 4 vCPUs (Intel Xeon Platinum 8259CL).", "Our DFT code, r²SCAN single point (12 atoms, 135 k-points): 13 s on 16 vCPUs (Intel Xeon).", "Our DFT code, r²SCAN single point with band energies (12 atoms, 36 k-points, bands at 64 k-points): 9 s on 16 vCPUs (AMD EPYC).", "Our DFT code, r²SCAN single point with band energies (12 atoms, 36 k-points, bands at 5 k-points): 10 s on 4 vCPUs (AMD EPYC).", "Our DFT code, r²SCAN DFPT Γ-point phonons, permittivity and Born charges with their ground state (12 atoms, 60 k-points, 6×6×6 k-mesh for the density and further k-points of its own for the field's response): 10 s on one H100 GPU."]}}